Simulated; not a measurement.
{"property": "capture of carriers at a defect's level", "host": "crystalline InGaZnO₄, with Ga and Zn ordered in rows", "formula": "InGaZnO4", "space_group": "P2/m", "defect": "N on a site of O next to an interstitial H", "symbol": "N_O–H_i", "level": "(+1/0)", "lies_on": "site 3 of O's 4 kinds (2 Ga and 2 Zn at a mean 2.03 Å in the crystal)", "method": "Every value is calculated by DFT, and not measured, in our plane-wave PAW DFT code. Each is under its method's name: the screened hybrid HSE06; DD-r²SCAN, which is r²SCAN with a share of 1/ε∞ = 0.247 of unscreened exact exchange; the middle-range hybrid HISS; or plain r²SCAN, whose gap is too narrow. The cell has 168 sites, on r²SCAN's lattice, with one mean-value k-point and smooth cutoffs centred on 510 eV (HSE06 and HISS) and 540 eV (DD-r²SCAN and r²SCAN). Each charge's start came from a search of many sites, shapes and spins in r²SCAN and HSE06, on an earlier build. HSE06 relaxed those starts. To find two states that a downhill path joins, one charge's structure is then given the other charge and relaxed. Each method relaxed both states at those spins, and followed each along the line through the minima, with closed shells kept unpolarised. Lower electronic states were searched for at both minima's structures, and not at the other points. The points take a looser SCF tolerance than the default, which moved a test's energy by under 0.2 meV. Where the carrier leaves its orbital on the defect, the difference of the two curves is extended as a straight line. Levels have Kumagai and Oba's correction (Phys. Rev. B 89, 195205), and count from that method's own band edges. The ions beyond the cell are added, as a second vibration that a point charge displaces, to the relaxation energies, Huang–Rhys factors, light, barriers and cross-sections. Cross-sections follow Alkauskas, Yan and Van de Walle (Phys. Rev. B 90, 075202), on each method's anharmonic curves. All take HSE06's electron–phonon coupling with the bands within 26 meV of the edge, uncorrected for the cell's charge, and a point charge's Sommerfeld factor at HSE06's harmonic mean mass. That analysis is by our own code. There is no spin–orbit coupling, dispersion term, vibrational entropy or narrowing of the gap by vibrations.", "lab_check": {"result": "This kind missed most of the marks that were set before it was compared with measurements. Only its levels passed. The figures are HSE06's, mostly for Si, Ge and GaN, and no gate oxide or silicon nitride was checked.", "levels": "Passed in HSE06 and DD-r²SCAN, and missed in the other two. 55 of 57 were found, and missed by 0.13 eV on average (10% of the gap), and by up to 0.67. DD-r²SCAN's missed by 0.13, HISS's by 0.18 and r²SCAN's by 0.28. Differences within a host missed by 0.14 eV, which is 90% of their mean size, though those over 0.2 eV had the right sign in 93% of pairs. The only three in oxides (Ga₂O₃ and ZnO) were all about 0.4 eV too shallow (34 to 71% of their depth). HSE06's gaps of GaN and AlN are 8% too narrow, and the other hybrids' 5 to 16% too wide. Oxides' gaps may be further off.", "relaxation_energies": "Missed. 20 were too large by 0.17 eV on average (53% of the measured mean), as an offset and not a factor, and the other hybrids' were larger still. In GaN about 0.07 eV of that comes from how the measured ones are defined. Changes within a host were good to 28%, and those over 0.1 eV had the right sign in 96% of pairs. Ten phonon energies were 37% too low, largely as they leave out the ions beyond the cell.", "light": "Missed. All 16 energies were too low, by 0.45 eV on average (17%; DD-r²SCAN's missed by 12% and HISS's by 11%) and by up to 1.3 in ZnO, though changes over 0.2 eV within a host all had the right sign. Ten widths in GaN were within 11% on average, but their order was unreliable.", "cross_sections": "Missed badly. 30 of 44 got a value. The 16 that release under three times their relaxation energy were off by a median factor of 10, and by up to 10⁵. The other 14 were off by a median factor of about 6,000, and by up to 10¹⁰ or more, nearly all too low, as were all 7 at attractive centres.", "barriers": "Missed. The cross-sections' own had a value for only 11, which missed by 0.02 eV on average, or as much as their size. Of the 16 classical barriers on the curves, 8 were under 0.1 eV, and the rest were 0.12 to 2.3 eV. So a high barrier or a small cross-section here doesn't show that the real capture is slow."}, "known_error": "A random sample, of 69 levels of 25 defects, was repeated in HSE06 in a cell about twice as large, at one k-point. In gaps over 2 eV the levels moved by 0.3% of the gap on average, the relaxation energies by 1.5% of their mean and the barriers by 5% of theirs. In narrower gaps those were 1.3%, 7% and 27%, the last mostly in a few cases. Cross-sections typically moved under twofold, but at worst by over 10⁵ (in Ge). By the later, fuller set of those repeats, about one in nine distances between the minima, and one in seven Huang–Rhys factors, moved by 10% or more. Searching 26 crossings in all coordinates changed their barriers by about 20% of their mean, and lowered 5 by over 0.1 eV. In a small cell, VASP's HSE06 repeated 172 sums of the two relaxation energies to 0.3% of their mean in the wider gaps, and to 0.5% in the narrower. In one more it ended in another electronic state, and was 55% higher. A barrier that rests on an extended curve is rough. Searching 61 defects again, with three times the random moves, found a lower state at 7 of their 183 stable charges (4%).", "definitions": "Q is the mass-weighted distance along the straight line from the higher charge's minimum (x = 0) to the lower's (x = 1). A charge's relaxation energy is its energy at the other's structure above its own minimum. Its phonon energy is from the cell's curvature along Q about that minimum, and its Huang–Rhys factor counts the phonons in its relaxation. A barrier on the curves is the least classical energy at which the two states meet, with the carrier at its band's edge. Tunnelling or a crossing off the line can make a real activation energy far lower, and a repulsive centre's field adds to it. Marcus's is (released − λ)²/4λ, for the mean relaxation energy λ, where the two are within twofold. A capture is inverted if it releases more than the final charge's relaxation energy. Light's energies are vertical ones, between the level and that band's edge. They're given where they lie in the gap and both charges keep the carrier on the defect, and don't show that it glows. A width is at half height, for a Gaussian. It takes one vibration along the line for all those in the cell, and so is narrower than they would give wherever soft and stiff ones both take part. A cross-section is for direct capture by many phonons alone, into one final structure, and is the coefficient over √(3kT/m), with the density-of-states mass. It leaves out capture through excited or hydrogen-like states, other vibrations, Auger capture and light, so a real one can be far larger. The carrier is taken to be in its band, though many oxides trap holes by themselves. A host's atom between the sites, with an empty site beside it, has sometimes just swung aside by about 1 Å, with its bonds whole. A small v is a vacancy.", "notes_with_values_in_HSE06_unless_they_name_another_method": ["Some of these results are doubtful; see the notes after them."], "band_gap_eV": {"HSE06": 3.02, "DD-r²SCAN": 4.08, "HISS": 4.04, "r²SCAN": 1.79}, "level_above_valence_band_eV": {"HSE06": 1.39, "DD-r²SCAN": 2.11, "HISS": 2.04, "r²SCAN": 0.58}, "distance_between_the_minima_u½Å": {"HSE06": 4.82, "DD-r²SCAN": 4.86, "HISS": 5.06, "r²SCAN": 4.28}, "longest_move_of_an_atom_Å": {"HSE06": 0.45, "DD-r²SCAN": 0.42, "HISS": 0.47, "r²SCAN": 0.35}, "part_of_each_relaxation_energy_from_ions_beyond_the_cell_eV": 0.26, "states": [{"charge": 1, "net_spin_μB": 1, "structure_in_HSE06": "One H lies between the sites, with 1 O at 0.97 Å. One N lies on a 4-fold site of O, with 2 Ga at 1.91 to 1.94 Å and 1 Zn at 2.00 Å. Those two atoms are 3.77 Å apart.", "relaxation_is_a_rough_one_from_an_extended_curve_in": "r²SCAN", "relaxation_energy_eV": {"HSE06": 1.06, "DD-r²SCAN": 1.22, "HISS": 1.31, "r²SCAN": 0.79}, "phonon_energy_meV": {"HSE06": 22, "DD-r²SCAN": 23, "HISS": 24, "r²SCAN": 20}, "Huang_Rhys_factor": {"HSE06": 40.0, "DD-r²SCAN": 45.0, "HISS": 48.0, "r²SCAN": 30.0}}, {"charge": 0, "net_spin_μB": 0, "structure_in_HSE06": "One H lies between the sites, with 1 O at 0.98 Å. One N lies on a 4-fold site of O, with 2 Ga at 1.87 to 1.88 Å and 2 Zn at 1.96 to 2.00 Å. Those two atoms are 3.46 Å apart.", "relaxation_energy_eV": {"HSE06": 1.33, "DD-r²SCAN": 1.42, "HISS": 1.51, "r²SCAN": 1.05}, "phonon_energy_meV": {"HSE06": 27, "DD-r²SCAN": 27, "HISS": 29, "r²SCAN": 23}, "Huang_Rhys_factor": {"HSE06": 44.0, "DD-r²SCAN": 46.0, "HISS": 47.0, "r²SCAN": 38.0}}], "electron_capture": {"reaction": "N_O–H_i(+1) + e⁻ → N_O–H_i(0)", "centre": "attractive", "energy_released_eV": {"HSE06": 1.63, "DD-r²SCAN": 1.97, "HISS": 2.0, "r²SCAN": 1.22}, "barrier_on_the_curves_eV": {"HSE06": 0.03, "DD-r²SCAN": 0.09, "HISS": 0.07, "r²SCAN": 0.01}, "Marcus's_barrier_eV": {"HSE06": 0.04, "DD-r²SCAN": 0.08, "HISS": 0.06, "r²SCAN": 0.02}, "emitted_light_eV": {"HSE06": 0.3, "DD-r²SCAN": 0.55, "HISS": 0.49, "r²SCAN": 0.16}, "its_width_at_0_K_eV": {"DD-r²SCAN": 0.44}, "absorbed_light_that_frees_the_carrier_eV": {"HSE06": 2.69, "DD-r²SCAN": 3.19, "HISS": 3.32}, "doubts_on_the_cross_section": "With the coupling at N_O–H_i(+1) instead, HSE06 gives 3.3e-16 cm².", "direct_multiphonon_cross_section_at_300_K_cm²": {"HSE06": 1.3e-14, "DD-r²SCAN": 2.5e-15, "HISS": 4e-15, "r²SCAN": 1.8e-14}, "its_range_among_the_hybrids_in_decades": 0.7, "in_HSE06": {"coupling_eV_per_u½Å": 0.011, "coupling_taken_at": "N_O–H_i(0)", "Sommerfeld_factor_at_300_K": 6.9, "coefficient_at_300_K_cm³_per_s": 3e-07, "cross_section_cm²": {"150 K": 2.1e-14, "450 K": 9.6e-15}, "its_activation_energy_near_300_K_eV": -0.02}}, "hole_capture": {"reaction": "N_O–H_i(0) + h⁺ → N_O–H_i(+1)", "centre": "neutral", "energy_released_eV": {"HSE06": 1.39, "DD-r²SCAN": 2.11, "HISS": 2.04, "r²SCAN": 0.58}, "barrier_rests_on_an_extended_curve_in": "r²SCAN", "barrier_on_the_curves_eV": {"HSE06": 0.05, "r²SCAN": 0.02}, "Marcus's_barrier_eV": {"HSE06": 0.01, "DD-r²SCAN": 0.12, "HISS": 0.07, "r²SCAN": 0.03}, "emitted_light_eV": {"HSE06": 0.33, "DD-r²SCAN": 0.9, "HISS": 0.73}, "its_width_at_0_K_eV": {"DD-r²SCAN": 0.41, "HISS": 0.42}, "absorbed_light_that_frees_the_carrier_eV": {"HSE06": 2.72, "DD-r²SCAN": 3.53, "HISS": 3.55, "r²SCAN": 1.63}, "doubts_on_the_cross_section": "With the coupling at N_O–H_i(0) instead, HSE06 gives 2.3e-16 cm². A value over 2.1e-14 cm² passes what s-wave scattering allows at 300 K, so it only shows that the capture is very fast.", "direct_multiphonon_cross_section_at_300_K_cm²": {"HSE06": 1.8e-14, "DD-r²SCAN": 2.8e-17, "HISS": 4.2e-16, "r²SCAN": 2.9e-14}, "its_range_among_the_hybrids_in_decades": 2.8, "in_HSE06": {"coupling_eV_per_u½Å": 0.026, "coupling_taken_at": "N_O–H_i(+1)", "Sommerfeld_factor_at_300_K": 1.0, "coefficient_at_300_K_cm³_per_s": 1.5e-07, "cross_section_cm²": {"150 K": 1.9e-14, "450 K": 1.8e-14}, "its_activation_energy_near_300_K_eV": 0.0}}, "agreement_between_methods": {"the_level_lies": {"in the gap's lower half": "HSE06 and r²SCAN", "in the gap's upper half": "DD-r²SCAN and HISS"}, "the_lower_barrier_on_the_curves_is": {"neither, within 0.05 eV or both too high": "HSE06 and r²SCAN", "the electron's": "DD-r²SCAN and HISS"}, "the_electron's_capture_is": {"inverted": "HSE06, DD-r²SCAN, HISS and r²SCAN"}, "the_hole's_capture_is": {"inverted": "HSE06, DD-r²SCAN and HISS", "not inverted": "r²SCAN"}, "range_of_λ_among_the_hybrids_as_percent_of_its_mean": 17}, "atoms_in_HSE06": {"orbital_that_takes_the_carrier": "By Löwdin's projections at x = 0.5 and one k-point, which can make like atoms differ, it has 66% on N1 (mostly p) and 6% on O5 (mostly p), and 2% on the half of the atoms that is furthest from the defect.", "bonds_and_near_distances_that_change_most_Å_from_+1_to_0": ["Zn3–N1 2.496 → 2.001", "Ga2–O5 2.213 → 2.602", "Zn3–O4 1.959 → 2.207", "O1–Zn3 2.083 → 2.188", "Zn2–O1 2.121 → 2.024", "O5–Zn4 1.994 → 1.928"], "columns": "atom | place at x = 0, in Å from the defect's middle | move to x = 1, in Å | moments at x = 0 and 1, in μB | Bader charges likewise", "nearest_atoms": ["H1 | -0.77 0.55 1.63 | 0.28 -0.35 -0.01 | 0.00 0.00 | 0.59 0.60", "N1 | 0.77 -0.55 -1.63 | 0.04 -0.02 0.15 | 0.74 0.00 | -1.20 -1.63", "O1 | -0.82 0.37 0.68 | -0.05 0.02 0.07 | 0.01 0.00 | -1.29 -1.31", "Ga1 | -0.84 0.43 -2.00 | 0.10 -0.06 0.04 | 0.03 0.00 | 1.90 1.88", "Ga2 | 0.82 -2.47 -1.84 | 0.02 0.07 -0.09 | 0.02 0.00 | 1.93 1.89", "Zn1 | 2.50 0.42 -1.87 | -0.04 -0.03 -0.05 | 0.03 0.00 | 1.32 1.29", "O2 | -0.76 2.27 2.72 | -0.01 0.07 0.07 | 0.00 0.00 | -1.31 -1.31", "Zn2 | -0.79 2.49 0.70 | -0.01 -0.08 0.08 | 0.00 0.00 | 1.36 1.36", "O3 | -2.44 -0.54 2.63 | -0.04 -0.02 0.03 | 0.00 0.00 | -1.34 -1.34", "O4 | 0.86 -0.49 2.80 | -0.06 0.06 -0.12 | 0.00 0.00 | -1.31 -1.31", "Zn3 | 1.02 -0.60 0.85 | 0.03 -0.03 -0.35 | 0.04 0.00 | 1.34 1.31", "Ga3 | -2.52 -0.58 0.68 | 0.01 0.01 0.03 | 0.00 0.00 | 2.00 2.00", "In1 | -0.78 0.42 3.96 | -0.02 0.02 -0.04 | 0.00 0.00 | 1.96 1.95", "O5 | 0.81 -2.45 0.38 | 0.02 -0.10 0.30 | 0.04 0.00 | -1.32 -1.35", "Zn4 | 2.52 -3.40 0.75 | 0.02 -0.02 0.01 | 0.00 0.00 | 1.36 1.36"]}, "curves_in_HSE06": {"columns": "x | Q in u½Å | the cell's energy in eV above its own minimum, of N_O–H_i(+1) | of N_O–H_i(0). Brackets mark a point that the curve leaves out, as one charge's electrons are changing their state there or before it, and a dash one that wasn't obtained.", "points": ["-1.08 | -5.20 | 2.619 | 5.320", "-0.83 | -3.98 | 1.420 | 3.845", "-0.58 | -2.78 | 0.626 | 2.699", "-0.37 | -1.78 | 0.233 | 1.967", "0.00 | 0.00 | 0.000 | 1.067", "0.25 | 1.21 | 0.071 | 0.658", "0.50 | 2.41 | 0.238 | 0.339", "0.75 | 3.62 | 0.471 | 0.101", "1.00 | 4.82 | 0.798 | 0.000", "1.31 | 6.31 | 1.448 | 0.227", "1.49 | 7.17 | (2.024) | 0.634", "1.69 | 8.15 | (2.914) | 1.443", "1.88 | 9.06 | – | 2.658"]}, "host_crystal": {"primitive_cell_Å": ["6.6346 0.0248 0.0275", "-1.6479 2.8543 0.0000", "1.6985 0.9806 8.6074"], "supercell_matrix": [[-2, -3, 1], [0, 3, -1], [-1, -3, -1]], "nearest_image_Å": 13.2, "means_over_directions_in_r²SCAN": {"optical_permittivity": 4.05, "static_permittivity": 11.9, "mean_longitudinal_optical_phonon_meV": 70}, "masses_of_one_band_and_valley_in_HSE06": {"electron": {"density_of_states": 0.25, "harmonic_mean": 0.25}, "hole": {"density_of_states": 2.1, "harmonic_mean": 1.7}}}, "notes_on_the_results": {"notes_with_values_in_HSE06_unless_they_name_another_method": ["N_O–H_i(+1) is never the lowest charge (a negative U), by at least 0.06 eV: +5 and 0 are equal at 0.71 eV from the valence band's edge, though their lowest states and its own aren't all on one kind of site.", "This N_O–H_i(0) lies 0.75 eV above the lowest that was found at that charge, and so is metastable. The level between the two charges' lowest states is at 0.65 eV from the valence band's edge.", "In the search for starts this pair at +1 lay above its separated parts at every Fermi level, so there it isn't bound, and would last only while they can't move."]}, "run_times": ["HSE06 relaxation and search for lower electronic states in our DFT code, 4 runs (169 atoms): 24 to 39 s each on one H100.", "HSE06 in our DFT code: both charges' relaxations, the points of both curves, and the searches for lower electronic states (169 atoms): 221 s on one H100.", "HSE06 relaxation of the perfect supercell, and band edges in the primitive cell, in our DFT code (168 atoms): 20 s on one H200.", "HSE06 electron–phonon couplings with the band edges in our DFT code (169 atoms): 169 s on one H100.", "DD-r²SCAN in our DFT code: both charges' relaxations, the points of both curves, and the searches for lower electronic states (169 atoms): 306 s on one H100.", "DD-r²SCAN relaxation of the perfect supercell, and band edges in the primitive cell, in our DFT code (168 atoms): 27 s on one H200.", "HISS in our DFT code: both charges' relaxations, the points of both curves, and the searches for lower electronic states (169 atoms): 357 s on one H100.", "HISS relaxation of the perfect supercell, and band edges in the primitive cell, in our DFT code (168 atoms): 41 s on one H200.", "r²SCAN in our DFT code: both charges' relaxations, the points of both curves, and the searches for lower electronic states (169 atoms): 1,585 s on 32 vCPUs (Intel Xeon).", "r²SCAN relaxation of the perfect supercell, and band edges in the primitive cell, in our DFT code (168 atoms): 18 s on 32 vCPUs (AMD EPYC)."]}